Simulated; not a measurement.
{"formula": "Mg6GaSn", "space_group": "P4/mmm", "property": "Mössbauer parameters", "of": {"nucleus": "119Sn"}, "method": {"name": "r²SCAN", "program": "dft", "known_error": "In our tests its isomer shifts missed 27 measured ones by 0.12 mm/s on average, and its splittings were typically a quarter off, and too large for tin(II)."}, "notes": ["The parameters are for atoms at rest. Velocities are for the γ ray of 23.87 keV. The splitting has the sign of eQVzz, for the excited level's tabulated quadrupole moment Q of −132 mb (Stone, IAEA, INDC(NDS)-0833, 2021).", "The isomer shift is against CaSnO₃ or SnO₂, from the density at the nucleus by a straight line that is fitted to the measured shifts of 27 sites. How well it ranks similar crystals hasn't been tested.", "Spin–orbit coupling is left out, which can move the gradients at and beside Sn. In our tests it moved some heavy elements' by next to nothing, and Bi's in Bi₂Se₃ by over half."], "structure": {"cell": {"a": 4.39, "c": 8.792}, "sites": [["Mg", "1a", 0, 0, 0], ["Mg", "1b", 0, 0, 0.5], ["Mg", "4i", 0, 0.5, 0.2399], ["Ga", "1c", 0.5, 0.5, 0], ["Sn", "1d", 0.5, 0.5, 0.5]], "relaxed_in": "r²SCAN", "starting_structure": "a calculated one from the Alexandria database"}, "values": {"sites": {"Sn": {"isomer_shift_mm_per_s": 2.05, "quadrupole_splitting_mm_per_s": -0.26, "Vzz_1e21_V_per_m2": 3.13, "asymmetry": 0, "Vzz_axis": "along c"}}}, "ground_state": {"method": "r²SCAN", "program": "dft", "energy_above_hull_meV_per_atom": 48, "magnetic_order": "none"}, "notes_on_the_results": {"notes": ["By Löwdin's projections, Sn's valence shell holds 1.81 s and 4.19 p electrons, of which the p orbital along the axis of Vzz holds 1.38 electrons, and the two across it 1.41 each on average. These counts move charge from anions to cations, so they compare only between sites with like neighbours, and to about 0.03 electron. In our tests an imbalance of under 0.2 electron followed the gradient poorly. In a few test crystals an s electron was worth about +3.6 mm/s of shift, and a p electron −0.4."]}, "run_times": {"this_property": ["r²SCAN single point with electric field gradients (8 atoms, 2,366 k-points): 11 s on 16 vCPUs (AMD EPYC).", "r²SCAN single point with electric field gradients (8 atoms, 1,000 k-points): 18 s on 4 vCPUs (AMD EPYC).", "r²SCAN single point (8 atoms, 512 k-points): 16 s on 4 vCPUs (AMD EPYC).", "Together these used 5.2 vCPU-minutes."]}}